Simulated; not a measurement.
{"formula": "Li2BeH4", "space_group": "P2_1/c", "property": "spin–orbit splittings at the band edges", "method": {"name": "r²SCAN with spin–orbit coupling", "program": "dft", "known_error": "In our tests on 11 semiconductors with no atom heavier than tellurium, r²SCAN's split-off energies were typically 5% under the measured ones (in Carrier and Wei, arXiv:cond-mat/0403409), while its gaps are usually too narrow, and its spin splittings have had only one test against measurement (Sakano et al., arXiv:1205.3005)."}, "notes": ["The bands, and so the gap, were made self-consistent with spin–orbit coupling, with no atom moved.", "The crystal has an inversion, which with time reversal keeps every level twofold, so no band's spins are split.", "The remaining notes are on the crystal's structure and ground state.", "The gap in r²SCAN is typically 20 to 30% too narrow, by our tests."], "caution": "The crystal's structure or ground state is in some doubt; see the notes after the results.", "values": {"r²SCAN_gap_without_the_coupling_eV": 5.07, "r²SCAN_gap_with_the_coupling_eV": 5.07, "valence_top_at": "Γ", "conduction_bottom_at": "Γ", "valence_spin_splitting_meV": 0, "valence_spin_splitting_coefficient_α_eV_Å": 0, "conduction_spin_splitting_meV": 0, "conduction_spin_splitting_coefficient_α_eV_Å": 0}, "structure": {"cell": {"a": 6.959, "b": 8.258, "c": 8.187, "beta": 92.92}, "sites": [["Li", "4e", 0.0807, 0.073, 0.2943], ["Li", "4e", 0.1822, 0.0749, 0.9414], ["Li", "4e", 0.3422, 0.0902, 0.5906], ["Li", "4e", 0.379, 0.7151, 0.5888], ["Be", "4e", 0.0158, 0.7068, 0.9349], ["Be", "4e", 0.4663, 0.0696, 0.2001], ["H", "4e", 0.0395, 0.1302, 0.7165], ["H", "4e", 0.0517, 0.6248, 0.4093], ["H", "4e", 0.1509, 0.2032, 0.4703], ["H", "4e", 0.1678, 0.6277, 0.027], ["H", "4e", 0.2824, 0.4954, 0.6504], ["H", "4e", 0.4014, 0.0585, 0.8259], ["H", "4e", 0.4733, 0.0921, 0.374], ["H", "4e", 0.4868, 0.717, 0.3781]], "relaxed_in": "r²SCAN", "starting_structure": "a measured one, of the deuterated compound, from the Crystallography Open Database"}, "ground_state": {"method": "r²SCAN", "program": "dft", "energy_above_hull_meV_per_atom": 0, "magnetic_order": "none"}, "notes_on_the_results": {"notes": ["Without the coupling, neither edge is a threefold level that lies clear of the other bands, so no split-off energy is given.", "The remaining notes are on the crystal's structure and ground state.", "Learned potentials relaxed some other structures of this formula and put them higher, and DFT didn't calculate them, so one may still be lower."]}, "run_times": {"this_property": ["r²SCAN+SOC single point with band energies (56 atoms, 24 k-points, with a search for the band edges over many further k-points): 15 s on 16 vCPUs (AMD EPYC)."]}}